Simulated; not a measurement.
{"formula": "TlTaH2Cl8", "space_group": "P-1", "property": "orbital make-up of the electronic states", "method": {"name": "r²SCAN+rVV10, with Löwdin's projections of the states", "program": "our DFT code", "known_error": "In our tests on 61 crystals, our DFT code and VASP agreed within 0.05 eV on a centre and 1 point on a share nine times in ten, but another choice of orbitals often changes a share by 10 to 60% of itself, and typically moves a centre by 0.1 eV, or by 0.3 for an early metal's d and 0.7 for a metal's p."}, "notes": ["Our DFT code projects the states on free atoms' orbitals, made orthogonal by Löwdin's method, and our own script averages over energy, so counts and shares are approximate.", "A shell's centre is the mean energy of the middle 80% of its filled states, over all its element's atoms, and its marks are the means around their 10% and 90% points. Its count includes its share of the bonds, so a formally empty shell has one too.", "Energies are from the valence-band top, and states are counted down to −12 eV, or −17 for Tl 6s, Tl 6p, Ta 5d and Cl 3p. A shell may have gaps between its marks, so its centre is a mean and needn't be a level. Weight in a distant band can pull a mark far out, and the centre too.", "The shares of the highest filled and the lowest empty state are means over any states that are degenerate with them. Those within 0.3 eV can differ, since a flatter band nearby can outweigh that state.", "The rest of the states lies in shells that aren't named, such as most elements' outer s, or in no orbital, as between the atoms. Most metals' empty p shells aren't projected on, so their neighbours' counts and shares take in part of that weight.", "These states are calculated without spin–orbit coupling, which would split Ta 5d and Tl 6p.", "The remaining notes are on the crystal's structure and ground state.", "The gap of a halide in r²SCAN+rVV10 is typically 25 to 35% too narrow, by our tests."], "caution": "The crystal's structure or ground state is in some doubt; see the notes after the results.", "structure": {"cell": {"a": 6.415, "b": 6.2, "c": 8.123, "alpha": 79.03, "beta": 72.62, "gamma": 81.96}, "sites": [["Tl", "1a", 0, 0, 0], ["Ta", "1f", 0.5, 0, 0.5], ["H", "2i", 0.2768, 0.4435, 0.2036], ["Cl", "2i", 0.1682, 0.8378, 0.6348], ["Cl", "2i", 0.2217, 0.4912, 0.0577], ["Cl", "2i", 0.3007, 0.348, 0.4699], ["Cl", "2i", 0.5198, 0.0558, 0.7748]], "relaxed_in": "r²SCAN+rVV10", "starting_structure": "a calculated one from the Alexandria database"}, "values": {"filled_shells": {"Tl 6s": {"electrons_per_atom": 2.0, "centre_eV": -2.6, "lower_mark_eV": -4.3, "upper_mark_eV": -0.2}, "Tl 6p": {"electrons_per_atom": 0.7, "centre_eV": null, "lower_mark_eV": null, "upper_mark_eV": -1.0}, "Ta 5d": {"electrons_per_atom": 3.2, "centre_eV": null, "lower_mark_eV": null, "upper_mark_eV": -2.2}, "H 1s": {"electrons_per_atom": 0.4, "centre_eV": -5.14, "lower_mark_eV": -5.5, "upper_mark_eV": -4.4}, "Cl 3p": {"electrons_per_atom": 5.3, "centre_eV": -1.77, "lower_mark_eV": -4.1, "upper_mark_eV": -0.4}}, "shares_within_0.3_eV_of_the_valence_band_top_percent": {"Cl 3p": 84, "Tl 6s": 14, "Ta 5d": 1, "the rest": 1}, "shares_within_0.3_eV_of_the_conduction_band_bottom_percent": {"Ta 5d": 69, "Cl 3p": 24, "Tl 6p": 3, "H 1s": 1, "the rest": 4}, "shares_of_the_highest_filled_state_percent": {"Cl 3p": 67, "Tl 6s": 32, "the rest": 1}, "shares_of_the_lowest_empty_state_percent": {"Ta 5d": 70, "Cl 3p": 18, "Tl 6p": 8, "the rest": 3}}, "ground_state": {"method": "r²SCAN+rVV10", "program": "our DFT code", "energy_above_hull_meV_per_atom": 28, "magnetic_order": "none"}, "notes_on_the_results": {"notes": ["Part of Tl 6p lies far down, among the s bands, which pull its lower mark down to −14.6 eV, and can pull its centre too, which comes out at −4.94 eV, so neither is given as a value.", "Part of Ta 5d lies far down, among the s bands, which pull its lower mark down to −12.2 eV, and can pull its centre too, which comes out at −3.83 eV, so neither is given as a value.", "The remaining notes are on the crystal's structure and ground state.", "The crystal's relaxation moved far from the starting structure."]}, "run_times": {"this_property": ["Our DFT code, r²SCAN+rVV10 single point with density of states (12 atoms, 4×4×4 k-mesh, 648-point k-mesh for the density of states): 56 s on 16 vCPUs (Intel Xeon)."]}}